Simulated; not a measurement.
{"formula": "RbLuCuTe3", "space_group": "Cmcm", "property": "plasma frequency and Fermi velocity", "method": {"name": "r²SCAN+rVV10", "program": "The DFT code and BoltzTraP2 26.3.1", "known_error": "In our tests on 28 metals, its plasma frequencies missed the measured ones by 13% in the median and were mostly too high, most of all in the magnets Fe and FeSn, at 1.7 and 2.6 times the measured."}, "notes": ["BoltzTraP2 interpolated the bands from 306 irreducible k-points. The sums over the Fermi surface are at 300 K, without spin–orbit coupling. The plasma frequency is Drude's, unscreened. All electrons are taken to have one mean free path λ, which isn't calculated. Correlations that make electrons heavier are left out."], "values": {"plasma_frequency_eV": 2.09, "rms_fermi_velocity_1e5_m_per_s": 3.3, "resistivity_times_mean_free_path_1e-16_ohm_m2": 43.1, "lowest_plasma_frequency_eV": 0.59, "highest_plasma_frequency_eV": 2.84, "resistivity_times_mean_free_path_along_best_axis_1e-16_ohm_m2": 23.7, "resistivity_times_mean_free_path_along_worst_axis_1e-16_ohm_m2": 350}, "structure": {"cell": {"a": 4.118, "b": 16.551, "c": 11.09}, "sites": [["Rb", "4c", 0, 0.2538, 0.25], ["Lu", "4a", 0, 0, 0], ["Cu", "4c", 0, 0.5329, 0.25], ["Te", "4c", 0, 0.9341, 0.25], ["Te", "8f", 0, 0.3754, 0.5603]], "relaxed_in": "r²SCAN+rVV10", "starting_structure": "a calculated one from the Open Quantum Materials Database"}, "ground_state": {"method": "r²SCAN+rVV10", "program": "dft", "energy_above_hull_meV_per_atom": 30, "magnetic_order": "none"}, "notes_on_the_results": {"notes": ["The plasma frequency is 2.84 eV along a, 2.15 along c and 0.59 along b, with a root mean square of 2.09. On their own k-mesh, these sums have 0.48 states per eV and atom at the Fermi level.", "The resistivity times λ is 23.7 × 10⁻¹⁶ Ω m² along a, 41.0 along c and 350 along b, with a harmonic mean of 43.1.", "The remaining notes are on the crystal's structure and ground state.", "Spin–orbit coupling takes the ground state's density of states at the Fermi level from 0.48 to 0.37 per eV per atom."]}, "run_times": {"this_property": ["r²SCAN+rVV10 single point with band energies, 5 runs (12 atoms, 120 k-points): from 21 s (bands at 54 k-points) to 48 s (bands at 320 k-points) on 16 vCPUs (Intel Xeon), summing to 2.6 min.", "BoltzTraP2, band interpolation and Boltzmann transport, 3 runs (12 atoms): from 2 s (6 bands, 54 irreducible k-points) to 4 s (8 bands, 306 irreducible k-points) on 4 vCPUs (AMD EPYC), summing to 8 s.", "Together these used 43 vCPU-minutes."]}}